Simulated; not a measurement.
{"material": "amorphous SiO₂/largely crystalline HfO₂ with an oxide layer of 50% Ca and 50% Sm", "family": "dipole layers between amorphous silica and largely crystalline hafnia", "design": {"dopant": "Sm", "codopant": "Ca", "share": 50}, "added_cations_1e14_per_cm2": {"Ca": 3.63, "Sm": 3.63}, "method": "Learned potentials made this structure. NEP89 quenched the two films, and PET-MAD relaxed them, and then, with every mass set to 25 u, melted the middle of the stack at 5000 K, held it at 3200 K for 4.5 ps, cooled it to 1400 K in 9 ps and then to 100 K, and relaxed it. r²SCAN in our DFT code at 500 eV (PAW, Γ point, dipole correction) then relaxed it for up to 12 steps, towards 0.12 eV/Å. Atoms tagged 0 stayed where the potentials put them, and those tagged 2 moved as one body. The undoped stacks' and crystalline oxides' values were calculated beforehand in our DFT code, with the same PAW files. A threshold shift is the vacuum step of a blank, which is the same stack with a layer of HfO₂, less this stack's. The learned potential is poor for open 4f shells, so it melted Y in place of Sm, and only the DFT relaxation tells the two apart. There Sm is trivalent, with its 4f electrons held in the core, so their levels are left out of the gap.", "check_against_measurements": "This method missed its check: for six elements, differences between mean shifts were 0.32 V off, where 0.25 was allowed and predicting no change gives 0.44. That supports a large change's direction, and not its size. The other quantities are unchecked. No measured shift was compared for Ca. No measured shift was compared for Sm.", "limits": "There is no silicon channel, gate metal or fixed charge, and the layer was put at the interface by hand. The potentials have no explicit long-range electrostatics. PET-MAD's energies favour large dipoles more than r²SCAN's do, so it probably exaggerates differences between layers. The slab's free faces can set its gap. The melt's height is fixed by an assumed volume for each oxide, which the added thickness mostly repeats.", "note": "This is one small glass. Its step scatters from glass to glass by 0.6 to 1.2 V, depending on the layer, so only the mean of many is a prediction. A state's shares are as our DFT code divides it among the atoms, and another division would give other shares.", "caution": "Some of these results are doubtful; see the notes after them.", "zero_of_the_shifts": "The blank only adds HfO₂ to HfO₂, which should shift nothing, yet its vacuum step lies 0.26 ± 0.05 V from that of the stack with no layer, for an unknown cause. So the zero of these shifts is unsure by about that much, and those from the blank were mostly more negative than the measured ones.", "threshold_shift_of_all_cells_V": {"mean": -0.645, "standard_error": 0.078, "cells": 128, "mean_from_the_stack_with_no_layer": -0.38}, "r2SCAN": {"vacuum_step_hafnia_less_silica_eV": -1.092, "slab_gap_eV": 4.551, "highest_filled_state_shares": {"O": 0.95, "Si": 0.04, "Hf": 0.0, "Ca": 0.0, "Sm": 0.01}, "lowest_empty_state_shares": {"O": 0.39, "Si": 0.0, "Hf": 0.61, "Ca": 0.0, "Sm": 0.0}, "threshold_shift_V": -0.501, "largest_force_left_eV_per_angstrom": 0.568, "dopants": {"Ca": {"effective_coordination_number": 4.49, "oxygen_bond_angstrom": 2.328, "share_of_its_oxygens_on_Si": 0.69, "share_of_its_oxygens_on_Hf": 0.56}, "Sm": {"effective_coordination_number": 5.49, "oxygen_bond_angstrom": 2.334, "share_of_its_oxygens_on_Si": 0.45, "share_of_its_oxygens_on_Hf": 0.6}}, "Si_O_Si_bridges": 40, "oxygens_on_one_Si": 16, "O_O_bonds": 0}, "structure_from_the_learned_potentials": {"cell_angstrom": [10.5, 10.5, 29.0], "elements": "O O O Si O O Si O O Si Si Si O O Si Si O Si O Si O Si Si Si O O Si O Si O O O Si Si O O Si O O Si O O Si O O O O O O O O O O Si O Si Si O O Si O O O O O O O O Si O O O O O O O Hf Hf Hf Hf Hf Hf O Hf O Hf O O O O Hf O Hf O O O Hf O O Hf O O O O O O Hf Hf O O O O Hf Hf O O O O O O O O O O Hf O O O O O Hf Hf Hf Hf O Hf O Hf O O O O O Hf O O O Ca O Sm Ca O Ca O O O Sm Sm O O Sm Ca", "tags": "100100001000001110111101111100100010100001000010111100110001100001110101211222212111111212221122221122111111212121212111212221212211222212121221111111111111111111", "positions_angstrom": [[2.806, 3.378, 14.412], [1.394, 6.51, 7.527], [8.62, 4.161, 5.269], [0.56, 7.384, 12.436], [8.257, 10.079, 8.809], [5.277, 7.773, 5.741], [3.845, 8.242, 6.309], [9.301, 0.424, 6.708], [5.642, 8.651, 9.789], [4.896, 7.31, 9.02], [1.675, 0.043, 8.895], [8.517, 4.153, 8.397], [9.757, 8.275, 7.441], [2.667, 0.768, 7.858], [7.282, 8.806, 9.958], [6.43, 6.027, 15.035], [3.536, 4.991, 12.3], [6.628, 7.547, 6.595], [4.12, 6.383, 10.081], [3.231, 1.201, 11.18], [4.112, 1.844, 9.997], [6.44, 7.308, 12.334], [4.367, 3.67, 6.312], [3.946, 7.296, 16.057], [6.863, 0.979, 15.985], [9.805, 6.463, 11.813], [9.27, 6.408, 10.269], [0.477, 8.96, 12.199], [2.022, 5.938, 6.144], [6.277, 7.185, 8.162], [6.986, 7.126, 13.887], [3.202, 4.806, 6.178], [3.911, 0.792, 6.847], [8.727, 9.536, 7.359], [6.363, 2.885, 9.802], [3.847, 7.892, 7.913], [8.234, 0.718, 15.103], [3.892, 2.138, 5.889], [4.679, 3.568, 7.901], [0.535, 7.675, 8.247], [0.061, 2.708, 6.438], [6.947, 4.52, 14.742], [7.195, 4.681, 5.94], [7.486, 8.92, 6.527], [1.434, 8.998, 8.491], [0.747, 5.16, 5.427], [9.621, 1.213, 15.952], [3.81, 9.864, 6.067], [0.144, 6.866, 9.571], [5.025, 3.016, 12.978], [7.221, 8.662, 11.668], [2.574, 2.529, 11.911], [7.202, 4.192, 7.478], [10.064, 4.243, 6.089], [8.239, 7.525, 9.737], [3.645, 6.468, 11.676], [5.148, 2.332, 8.83], [7.341, 6.294, 5.879], [0.371, 0.977, 8.694], [3.455, 3.46, 12.921], [2.105, 0.255, 10.432], [2.702, 7.331, 5.555], [9.688, 4.899, 7.54], [8.979, 2.593, 8.514], [5.714, 4.137, 5.462], [2.171, 7.123, 11.927], [4.769, 7.454, 12.367], [8.642, 4.922, 9.864], [9.943, 1.676, 7.562], [6.695, 5.868, 11.641], [5.21, 1.019, 7.843], [3.818, 0.25, 12.329], [10.016, 1.058, 23.731], [0.94, 7.101, 18.622], [8.217, 2.072, 17.937], [1.267, 3.451, 21.715], [3.02, 4.868, 22.196], [1.267, 2.206, 23.302], [8.273, 7.45, 23.306], [10.033, 5.735, 18.204], [6.519, 4.869, 22.195], [8.268, 3.24, 19.594], [3.562, 8.56, 15.177], [8.102, 8.707, 19.616], [1.255, 2.005, 17.552], [1.289, 1.908, 15.386], [6.345, 7.454, 19.642], [8.278, 8.7, 21.723], [9.988, 4.641, 20.004], [1.269, 5.979, 21.915], [10.02, 10.114, 22.209], [1.27, 8.7, 21.722], [3.092, 0.798, 17.922], [8.592, 7.062, 18.646], [10.023, 8.747, 23.685], [3.018, 8.749, 23.679], [8.268, 2.203, 23.301], [3.017, 3.501, 23.671], [1.342, 4.605, 18.06], [6.593, 5.981, 18.326], [10.018, 3.499, 23.676], [4.768, 0.73, 21.912], [10.019, 9.566, 19.979], [7.088, 6.59, 16.402], [8.09, 9.882, 18.012], [1.506, 9.938, 18.016], [4.738, 8.718, 19.497], [2.927, 5.954, 18.457], [4.77, 5.983, 21.907], [4.784, 4.92, 18.192], [6.516, 3.5, 23.666], [2.992, 4.607, 20.068], [3.016, 10.117, 22.205], [6.542, 0.83, 18.148], [3.023, 6.306, 23.724], [6.58, 4.661, 20.032], [8.27, 0.727, 21.916], [10.085, 2.103, 19.747], [3.135, 1.104, 15.948], [4.948, 2.187, 17.728], [3.018, 1.06, 23.727], [4.606, 7.438, 17.595], [1.266, 0.728, 21.918], [4.766, 3.456, 21.712], [6.518, 10.118, 22.204], [6.468, 9.959, 20.044], [6.52, 6.306, 23.723], [1.125, 0.511, 14.017], [8.274, 3.451, 21.714], [8.271, 5.98, 21.912], [1.285, 3.201, 19.521], [4.806, 3.323, 19.51], [4.767, 2.206, 23.296], [4.771, 7.453, 23.302], [10.019, 6.304, 23.728], [10.02, 4.866, 22.2], [6.486, 2.123, 19.78], [1.27, 7.451, 23.307], [9.818, 5.653, 16.24], [6.521, 8.748, 23.676], [3.088, 9.957, 20.077], [4.769, 8.705, 21.72], [6.516, 1.06, 23.725], [1.444, 8.743, 19.616], [4.831, 6.214, 15.159], [8.164, 4.57, 17.993], [3.141, 7.446, 19.774], [1.304, 5.288, 15.093], [0.511, 7.089, 14.012], [2.558, 9.475, 13.487], [4.986, 2.266, 15.329], [8.594, 9.737, 14.575], [9.765, 0.18, 12.825], [4.798, 10.114, 18.028], [2.646, 6.395, 16.469], [8.207, 1.806, 13.865], [10.0, 0.635, 18.108], [8.715, 3.554, 15.864], [0.132, 3.438, 14.933], [3.044, 2.139, 19.5], [6.677, 3.704, 11.77], [9.006, 7.627, 15.211]]}, "structure_after_r2SCAN": {"cell_angstrom": [10.5, 10.5, 29.0], "elements": "O O O Si O O Si O O Si Si Si O O Si Si O Si O Si O Si Si Si O O Si O Si O O O Si Si O O Si O O Si O O Si O O O O O O O O O O Si O Si Si O O Si O O O O O O O O Si O O O O O O O Hf Hf Hf Hf Hf Hf O Hf O Hf O O O O Hf O Hf O O O Hf O O Hf O O O O O O Hf Hf O O O O Hf Hf O O O O O O O O O O Hf O O O O O Hf Hf Hf Hf O Hf O Hf O O O O O Hf O O O Ca O Sm Ca O Ca O O O Sm Sm O O Sm Ca", "tags": "100100001000001110111101111100100010100001000010111100110001100001110101211222212111111212221122221122111111212121212111212221212211222212121221111111111111111111", "positions_angstrom": [[2.515, 3.634, 14.026], [1.394, 6.51, 7.527], [8.62, 4.161, 5.269], [0.351, 7.911, 11.996], [8.257, 10.079, 8.809], [5.277, 7.773, 5.741], [3.845, 8.242, 6.309], [9.301, 0.424, 6.708], [5.63, 8.693, 9.707], [4.896, 7.31, 9.02], [1.675, 0.043, 8.895], [8.517, 4.153, 8.397], [9.757, 8.275, 7.441], [2.667, 0.768, 7.858], [7.298, 8.954, 9.807], [6.234, 6.374, 14.469], [2.937, 5.531, 12.28], [6.628, 7.547, 6.595], [3.981, 6.443, 10.016], [3.054, 1.553, 11.1], [4.033, 1.961, 9.925], [6.234, 7.732, 11.97], [4.367, 3.67, 6.312], [3.874, 7.617, 15.529], [6.564, 1.405, 15.251], [9.711, 6.677, 11.771], [9.168, 6.49, 10.227], [-0.095, 9.256, 11.342], [2.022, 5.938, 6.144], [6.277, 7.185, 8.162], [6.761, 7.615, 13.517], [3.202, 4.806, 6.178], [3.911, 0.792, 6.847], [8.727, 9.536, 7.359], [6.407, 2.803, 9.752], [3.847, 7.892, 7.913], [7.917, 1.234, 14.33], [3.892, 2.138, 5.889], [4.679, 3.568, 7.901], [0.535, 7.675, 8.247], [0.061, 2.708, 6.438], [6.804, 4.959, 13.955], [7.195, 4.681, 5.94], [7.486, 8.92, 6.527], [1.434, 8.998, 8.491], [0.747, 5.16, 5.427], [9.253, 1.794, 15.19], [3.81, 9.864, 6.067], [0.086, 6.81, 9.52], [4.691, 3.553, 12.551], [7.181, 9.063, 11.457], [2.304, 2.99, 11.475], [7.202, 4.192, 7.478], [10.064, 4.243, 6.089], [8.213, 7.63, 9.641], [3.379, 6.889, 11.497], [5.148, 2.332, 8.83], [7.341, 6.294, 5.879], [0.371, 0.977, 8.694], [3.124, 3.92, 12.55], [2.121, 0.336, 10.441], [2.702, 7.331, 5.555], [9.688, 4.899, 7.54], [8.979, 2.593, 8.514], [5.714, 4.137, 5.462], [1.982, 7.717, 11.55], [4.562, 7.85, 12.094], [8.568, 4.969, 9.854], [9.943, 1.676, 7.562], [6.536, 6.304, 11.288], [5.21, 1.019, 7.843], [3.665, 0.92, 12.456], [9.73, 1.535, 23.056], [0.689, 7.523, 18.004], [7.863, 2.512, 17.262], [0.981, 3.928, 21.04], [2.733, 5.346, 21.521], [0.981, 2.683, 22.628], [7.986, 7.928, 22.631], [9.754, 6.205, 17.579], [6.233, 5.347, 21.521], [7.959, 3.668, 18.943], [3.706, 8.971, 14.755], [7.812, 9.177, 18.948], [1.001, 2.442, 16.84], [0.908, 2.393, 14.681], [6.102, 7.914, 19.092], [7.992, 9.177, 21.049], [9.736, 5.094, 19.364], [0.982, 6.456, 21.241], [9.734, 10.592, 21.534], [0.984, 9.178, 21.048], [2.768, 1.166, 17.245], [8.325, 7.531, 18.018], [9.737, 9.224, 23.01], [2.732, 9.226, 23.004], [7.982, 2.681, 22.626], [2.73, 3.978, 22.996], [1.052, 5.044, 17.384], [6.282, 6.425, 17.78], [9.731, 3.977, 23.001], [4.481, 1.208, 21.237], [9.728, 10.026, 19.302], [6.894, 6.814, 15.86], [7.736, 10.274, 17.281], [1.192, 10.298, 17.317], [4.481, 9.154, 18.85], [2.634, 6.372, 17.839], [4.484, 6.46, 21.233], [4.49, 5.287, 17.58], [6.23, 3.977, 22.992], [2.676, 5.038, 19.414], [2.73, 10.594, 21.53], [6.205, 1.259, 17.423], [2.737, 6.783, 23.049], [6.308, 5.097, 19.39], [7.984, 1.204, 21.242], [9.78, 2.561, 19.059], [2.601, 1.096, 15.194], [4.523, 2.5, 16.994], [2.732, 1.538, 23.052], [4.534, 7.735, 17.058], [0.98, 1.206, 21.243], [4.479, 3.934, 21.038], [6.232, 10.595, 21.53], [6.178, 10.444, 19.358], [6.234, 6.784, 23.048], [0.621, 1.067, 13.27], [7.988, 3.928, 21.04], [7.985, 6.457, 21.237], [0.98, 3.655, 18.865], [4.455, 3.696, 18.83], [4.48, 2.684, 22.622], [4.485, 7.93, 22.628], [9.733, 6.782, 23.054], [9.734, 5.343, 21.526], [6.141, 2.569, 19.056], [0.984, 7.929, 22.632], [9.606, 6.216, 15.605], [6.235, 9.226, 23.001], [2.798, 10.421, 19.368], [4.483, 9.182, 21.045], [6.23, 1.537, 23.05], [1.162, 9.181, 18.956], [4.636, 6.441, 14.644], [7.944, 5.021, 17.413], [2.876, 7.901, 19.106], [1.047, 5.841, 14.445], [0.455, 8.008, 13.613], [2.249, 9.98, 13.458], [4.5, 2.05, 14.397], [8.324, 10.262, 13.86], [9.372, 0.528, 11.952], [4.493, 10.475, 17.326], [2.455, 6.876, 15.862], [7.775, 2.284, 13.045], [9.689, 1.056, 17.39], [8.426, 4.089, 15.288], [-0.144, 4.002, 14.228], [2.707, 2.558, 18.838], [6.694, 3.971, 11.709], [8.715, 8.205, 14.682]]}, "notes_on_the_results": {"known_limit": "Where our DFT code holds a lanthanide's 4f shell in the core, it uses pslibrary's PAW files with an added f projector. That projector was set by agreement with VASP, so a repeat in VASP isn't wholly independent. "}, "run_times": ["melt and quench of 2 cells with the learned potential PET-MAD, 64 runs (162 atoms): 2,143 to 5,808 s each on 4 vCPUs (AMD EPYC, Intel Xeon).", "r²SCAN relaxation in our DFT code, 128 runs (162 atoms): 126 to 911 s each on 16 vCPUs (AMD EPYC, Intel Xeon).", "HSE06 single point in our DFT code, 4 runs (162 atoms): 661 to 1,191 s each on 16 vCPUs (AMD EPYC, Intel Xeon)."]}